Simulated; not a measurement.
{"formula": "Na4OI2", "space_group": "I4/mmm", "property": "electronic permittivity and Born charges", "method": {"name": "HSE06 perturbation theory, with the ions held, on the structure from r²SCAN", "program": "dft", "known_error": "In our tests of HSE06 on 19 crystals without moments, the electronic permittivity was typically 2% from the measured one, and at worst 35% too low."}, "notes": ["The indices and the reflectance, at normal incidence, hold well below the gap and above the vibrations, and the polarisability is by Clausius and Mossotti's relation. A single permittivity is a mean over directions, and the single index and the reflectance follow from the mean electronic permittivity. The principal indices are listed lowest first, and the birefringence is their spread.", "Tensors have x along a and y in the plane of a and b, and a Born tensor is that of the atom at its site's listed position, with a row for each direction of the field. An element's sites are numbered in the structure's order.", "The structure's stability wasn't tested in HSE06.", "The values leave out spin–orbit coupling.", "The remaining notes are on the crystal's structure and ground state.", "The gap in r²SCAN is typically 20 to 30% too narrow, by our tests."], "caution": "Some of these results are doubtful; see the notes after them.", "values": {"electronic_permittivity": 3.16, "refractive_index": 1.78, "principal_refractive_indices": [1.777, 1.778, 1.778], "birefringence": 0.001, "reflectance_below_the_gap": 0.078, "electronic_polarisability_Å3_per_formula_unit": 17.2, "electronic_permittivity_tensor": [[3.16, 0, 0], [0, 3.16, 0], [0, 0, 3.16]], "born_charges_e": [{"site": "Na1", "mean": 1.07, "tensor": [[1.15, 0, 0], [0, 0.89, 0], [0, 0, 1.17]]}, {"site": "Na2", "mean": 1.13, "tensor": [[1.19, 0, 0], [0, 1.19, 0], [0, 0, 1.02]]}, {"site": "O", "mean": -2.06}, {"site": "I", "mean": -1.17, "tensor": [[-1.17, 0, 0], [0, -1.17, 0], [0, 0, -1.16]]}]}, "structure": {"cell": {"a": 4.642, "c": 15.936}, "sites": [["Na", "4c", 0, 0.5, 0], ["Na", "4e", 0, 0, 0.142], ["O", "2a", 0, 0, 0], ["I", "4e", 0, 0, 0.348]], "relaxed_in": "r²SCAN", "starting_structure": "a measured one from the Crystallography Open Database"}, "ground_state": {"method": "r²SCAN", "program": "dft", "energy_above_hull_meV_per_atom": 0, "magnetic_order": "none"}, "notes_on_the_results": {"notes": ["Those differ slightly, which adds to the error of any difference between the runs, and can by itself fail a check.", "The field's k-mesh was a little too coarse. So HSE06's response is corrected by two thirds of the change that r²SCAN shows from that mesh to a converged one, since HSE06's electronic permittivity changed by about that share in our tests. Uncorrected, the mean electronic permittivity is 3.13."]}, "run_times": {"this_property": ["HSE06 single point (7 atoms, 25 k-points): 6 s on 16 vCPUs (AMD EPYC).", "HSE06 DFPT permittivity and Born charges with their ground state (7 atoms, 25 k-points): 2.6 min on 16 vCPUs (AMD EPYC).", "r²SCAN DFPT permittivity and Born charges with their ground state (7 atoms, 25 k-points): 26 s on 4 vCPUs (AMD EPYC).", "r²SCAN DFPT permittivity and Born charges with their ground state (7 atoms, 75 k-points, further k-points of its own for the field's response): 19 s on 4 vCPUs (AMD EPYC).", "Together these used 47 vCPU-minutes."]}}